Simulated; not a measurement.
{"formula": "C18H13Cl2N3OS", "space_group": "P-1", "property": "refractive index and optical absorption", "method": {"name": "r²SCAN+rVV10 by independent particles, moved to HSE06's gap, without excitons, local fields, phonons or spin–orbit coupling", "program": "dft", "known_error": "In our tests on three crystals of molecules or rare-gas atoms the refractive index was 6 to 9% too high, partly because their relaxed cells are denser than the measured ones."}, "notes": ["Local fields, which are strong in a molecule or a molecular ion, would lower the index most along its bonds, and can halve the birefringence, though they hardly changed a carbonate's.", "The onsets rest on HSE06's gap, which is too narrow in such crystals, and leave out excitons, which lower a real edge and so take back much of that error, or reverse it. In our two tests, that gap lay 0.3 and 0.4 eV above the measured edge of absorption.", "Coordinates of k are in the reciprocal axes of the conventional cell.", "The remaining notes are on the crystal's structure and ground state.", "In a crystal of molecules, the gap in r²SCAN+rVV10 was typically 35 to 45% narrower than by G₀W₀ in our tests."], "values": {"refractive_index_at_long_wavelengths": 1.87, "electronic_permittivity": 3.51, "refractive_index_at_589_nm": 1.94, "refractive_index_at_589_nm_by_polarisation": {"at 31° from b": 1.56, "at 40° from c": 1.98, "at 37° from a": 2.23}, "birefringence_at_long_wavelengths": 0.564, "birefringence_at_589_nm": 0.663, "abbe_number": 16, "onset_of_direct_absorption_at_1_per_μm_eV": 3.66, "onset_above_band_gap_eV": 0.01, "onset_of_direct_absorption_at_10_per_μm_eV": 3.66, "direct_absorption_at_589_nm_per_μm": 0, "efficiency_of_an_ideal_solar_cell_0.5_μm_thick_by_direct_absorption_percent": 0.6}, "structure": {"cell": {"a": 8.199, "b": 8.064, "c": 14.302, "alpha": 98.93, "beta": 92.07, "gamma": 120.77}, "sites": [["C", "2i", 0.0027, 0.1493, 0.3936], ["C", "2i", 0.0128, 0.7637, 0.1882], ["C", "2i", 0.0615, 0.8026, 0.7637], ["C", "2i", 0.1041, 0.3731, 0.6458], ["C", "2i", 0.082, 0.6848, 0.336], ["C", "2i", 0.1195, 0.8515, 0.6761], ["C", "2i", 0.1211, 0.2424, 0.2185], ["C", "2i", 0.1252, 0.7299, 0.9093], ["C", "2i", 0.1377, 0.754, 0.252], ["C", "2i", 0.1729, 0.2938, 0.7932], ["C", "2i", 0.1858, 0.1995, 0.3751], ["C", "2i", 0.2285, 0.361, 0.7085], ["C", "2i", 0.2185, 0.6771, 0.4051], ["C", "2i", 0.2451, 0.2436, 0.288], ["C", "2i", 0.2853, 0.7269, 0.9598], ["C", "2i", 0.3061, 0.2858, 0.8598], ["C", "2i", 0.4154, 0.2398, 0.9844], ["C", "2i", 0.4915, 0.3362, 0.8476], ["H", "2i", -0.0011, 0.5802, 0.8908], ["H", "2i", 0.0455, 0.8891, 0.5392], ["H", "2i", 0.0586, 0.8165, 0.1231], ["H", "2i", 0.0881, 0.8242, 0.9558], ["H", "2i", 0.153, 0.4288, 0.5815], ["H", "2i", 0.1663, 0.273, 0.1497], ["H", "2i", 0.145, 0.5946, 0.4593], ["H", "2i", 0.2822, 0.8029, 0.2364], ["H", "2i", 0.3298, 0.8253, 0.4423], ["H", "2i", 0.2905, 0.6079, 0.3691], ["H", "2i", 0.3704, 0.4035, 0.6906], ["H", "2i", 0.3862, 0.2757, 0.2739], ["H", "2i", 0.423, 0.6136, 0.2087], ["O", "2i", 0.1909, 0.8051, 0.8262], ["N", "2i", 0.2597, 0.226, 0.9462], ["N", "2i", 0.273, 0.6733, 0.0413], ["N", "2i", 0.4411, 0.6939, 0.072], ["S", "2i", 0.4972, 0.1967, 0.086], ["Cl", "2i", 0.3424, 0.2064, 0.4629], ["Cl", "2i", 0.3484, 0.9146, 0.6556]], "relaxed_in": "r²SCAN+rVV10", "starting_structure": "a measured one from the Crystallography Open Database"}, "ground_state": {"method": "r²SCAN+rVV10", "program": "dft", "energy_above_hull_meV_per_atom": 333, "magnetic_order": "none"}, "notes_on_the_results": {"notes": ["Every transition is moved up by 0.73 eV, which makes the least direct gap 3.66 eV, as in HSE06. That is also its band gap, to within 0.02 eV.", "The transition across r²SCAN+rVV10's least direct gap, at the zone-boundary point k = (0.5, 0, −0.5), is allowed: its Kane energy 2|p|²/m is 1.06 eV, as a mean over polarisations.", "Some polarisation reaches 1 per μm at 3.66 eV, and at 4.20 eV all of them do, a spread of 0.55 eV. The first polarisation lies at 38° from a and the last at 47° from b, 84° apart. In between, the strongest absorption falls back to 1.8 per μm, at 3.85 eV.", "Up to 11 eV, the mean ε₂, smoothed by 0.1 eV, has peaks of 1.9 at 3.7 eV, 4.1 at 4.9 eV, 4.9 at 5.8 eV and 1.8 at 8.0 eV.", "The remaining notes are on the crystal's structure and ground state.", "Its volume ends 7% smaller than in the measured structure from which it began. The calculation leaves out thermal and zero-point expansion."]}, "run_times": {"this_property": ["HSE06 single point with band energies (76 atoms, 12 k-points, bands at 7 k-points): 77 s on 32 vCPUs (Intel Xeon).", "r²SCAN+rVV10 single point with independent-particle optics (76 atoms, 24 k-points, 12-point k-mesh for the optics, 315 bands, k·p interpolation between the k-points): 36 s on 16 vCPUs (AMD EPYC).", "r²SCAN+rVV10 single point with independent-particle optics (76 atoms, 24 k-points, 1 k-point for the optics, 108 empty bands): 51 s on 16 vCPUs (AMD EPYC).", "Together these used 64 vCPU-minutes."]}}